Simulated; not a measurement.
{"title": "The residual resistivity of IrSi (MnP type) with Si on sites of Ir, 6.0 for each 100 of all its sites, which is 12% of its Ir sites", "composition, at.%": {"Si": 56.0, "Ir": 44.0}, "the perfect crystal": "IrSi (MnP type), Pnma (62)", "series": ["The residual resistivity of IrSi (MnP type) with Si on sites of Ir", "The residual resistivity of IrSi (MnP type) with defects, about 6 for each 100 of all the crystal's sites", "The residual resistivity of silicides with Si on sites of the other element, about 6 for each 100 of all the crystal's sites"], "method": "The Kubo–Greenwood formula, summed by our own script on the levels and velocities of plane-wave PAW DFT in VASP 6.6.1, in r²SCAN, PBEsol and LDA, all on structures that PBEsol relaxed at 400 eV on 2×2×2 k-points. Each method has one self-consistent run on each cell, on 8 other inequivalent k-points, at 400 eV, with a Gaussian smearing of 0.1 eV and the PBE PAW datasets Si and Ir. The runs have no spin, and no moments were tried. A periodic cell conducts perfectly by itself, so each one's conductivity, as a mean over directions, was summed with an added scattering rate η of 0.1 to 0.5 eV (a Lorentzian's half width), and fitted to 1/(ρ + aη) + cη. The result is the cells' mean ρ, and the extrapolation is our own. The atoms are at rest, so it leaves out phonons, as well as grain boundaries, surfaces, spin–orbit coupling and localisation beyond the cell.", "structures found by": "Three supercells of different shapes each had 100 Si and 100 Ir sites. In each, 12 random Ir atoms were replaced by Si. Each cell was shaken and relaxed on the learned potential PET-MAD, and PBEsol then relaxed its atoms and its cell. The disorder is frozen in, and wasn't annealed. We didn't calculate whether the crystal would hold so much, or would hold it in this form, so a real film may instead have other defects, clusters or a second phase.", "our tests": "We compared about 680 of our results with about 3 defects for each 100 sites, in PBEsol, with the dilute limit by another method and program, which they needn't match exactly. In hosts with ample carriers, about 530 defects with no spin gave a median of 0.99 times that limit, with four fifths between 0.78 and 1.22 times, and all between 0.3 and 2.5. Another 70 weak scatterers, whose limit is under 5 µΩ·cm, gave 0.8 to 2.3 times, and 34 that were run with spin 0.2 to 1.9. In semimetals and other hosts with few carriers, 46 gave 0.1 to 3.3 times. That leaves out the cases that we call unresolved and ten whose guests lay in another place, and no larger amount was compared. The functionals share these errors, so their spread is no bound on them.", "lab check": "This method narrowly passed its lab check on crystals. r²SCAN (or PBEsol, for three with moments) was off by a factor of 1.32 on average, where our limit for passing is 1.35, against the measured residual resistivities of 21 crystals with 2 to 26% of vacancies or solutes. It gave 0.6 to 1.3 times the measured value, but 3.5 times for one nitride whose perfect crystal is unstable. It put in the right order all ten pairs that differ only in amount, and whose measured values differ by over 20%. None had interstitials or exchanged atoms, and none was of NiAl, TiN, Ru, Mo, Rh or Ir.", "doubts": ["Some of these results are doubtful; see the notes after them."], "results": {"r²SCAN": {"the residual resistivity, in µΩ·cm": 265, "the same from each cell alone, µΩ·cm": [285, 256, 254], "the same from η of 0.2 to 0.6 eV, µΩ·cm": 270, "the same for the perfect crystal, which should give zero, µΩ·cm": 1.8, "states at the Fermi level, per eV and atom": 0.2, "the perfect crystal's states there": 0.33}, "PBEsol": {"the residual resistivity, in µΩ·cm": 258, "the same from each cell alone, µΩ·cm": [274, 254, 244], "the same from η of 0.2 to 0.6 eV, µΩ·cm": 262, "the same for the perfect crystal, which should give zero, µΩ·cm": 2.3, "states at the Fermi level, per eV and atom": 0.23, "the perfect crystal's states there": 0.36}, "LDA": {"the residual resistivity, in µΩ·cm": 255, "the same from each cell alone, µΩ·cm": [272, 253, 242], "the same from η of 0.2 to 0.6 eV, µΩ·cm": 260, "the same for the perfect crystal, which should give zero, µΩ·cm": 2.3, "states at the Fermi level, per eV and atom": 0.23, "the perfect crystal's states there": 0.36}}, "the methods' range, as % of their mean": 4, "the resistivity over the number of defects for each 100 of all the sites, µΩ·cm": {"r²SCAN": 44, "PBEsol": 43, "LDA": 42}, "each element's rough share of the states at the Fermi level within the atoms' spheres, in r²SCAN, %": {"Si": 20, "Ir": 80}, "the relaxed cells, in PBEsol": {"density, g/cm³": 11.6, "the perfect crystal's density, g/cm³": 13.0, "swelling over the perfect crystal with as many sites, % by volume (unsure by 0.5 points or more)": 2.1, "the largest principal strain of any cell against the perfect crystal, at equal volumes, % (unsure by up to 2 points)": 8.3, "rms move of the atoms from their sites, Å": 0.2, "shortest and typical distance from an atom of the first element to the nearest of the second, Å": {"Ir–Ir": [2.72, 2.79], "Ir–Si": [2.3, 2.37], "Si–Si": [2.32, 2.66]}}, "the first cell": {"vectors, Å": [[-5.382, -3.54, 12.051], [-5.383, 14.153, -0.001], [-10.758, -7.073, -6.022]], "atoms, Å": [["Si", -9.95, -2.61, -2.4], ["Si", -11.63, -4.28, 8.61], ["Si", -7.04, -2.59, -0.43], ["Si", -14.41, -4.33, 6.42], ["Si", -8.01, -2.66, -3.93], ["Si", -9.74, 0.88, -2.56], ["Si", -11.65, -0.97, 8.62], ["Si", -7.23, 0.93, -0.55], ["Si", -14.65, -1.0, 6.76], ["Si", -15.09, 0.93, 3.67], ["Si", -11.74, 2.72, 2.55], ["Si", -12.22, 1.02, 5.32], ["Si", -14.27, 2.59, 0.45], ["Si", -10.02, 4.4, -2.43], ["Si", -11.61, 2.74, 8.7], ["Si", -7.03, 4.4, -0.41], ["Si", -14.4, 2.8, 6.47], ["Si", -13.38, 0.94, 8.14], ["Si", -15.09, 4.48, 3.7], ["Si", -11.8, 6.2, 2.55], ["Si", -12.46, 4.46, 5.58], ["Si", -14.38, 6.33, 0.38], ["Si", -9.87, 7.77, -2.64], ["Si", -11.56, 6.15, 8.46], ["Si", -7.1, 7.72, -0.39], ["Si", -14.48, 6.19, 6.58], ["Si", -8.05, 9.37, -1.9], ["Si", -9.75, -6.18, 3.5], ["Si", -11.85, 9.74, 2.27], ["Si", -12.55, 7.88, 5.7], ["Si", -8.98, -4.39, 0.46], ["Si", -4.66, -2.54, -2.38], ["Si", -11.69, 9.87, 8.59], ["Si", -7.04, 11.59, -0.48], ["Si", -8.94, -4.23, 6.46], ["Si", -13.77, 8.17, 7.88], ["Si", -9.76, -2.64, 3.47], ["Si", -6.36, -0.84, 2.52], ["Si", -7.11, -2.47, 5.54], ["Si", -9.05, -0.88, 0.42], ["Si", -9.69, -2.6, 9.49], ["Si", -6.3, -0.81, 8.49], ["Si", -1.76, 0.89, -0.52], ["Si", -9.14, -0.84, 6.43], ["Si", -9.86, 0.96, 3.5], ["Si", -6.56, 2.66, 2.32], ["Si", -7.25, 0.84, 5.58], ["Si", -9.09, 2.7, 0.47], ["Si", -9.85, 0.84, 9.6], ["Si", -6.45, 2.59, 8.6], ["Si", -7.05, 0.82, 11.66], ["Si", -8.97, 2.66, 6.56], ["Si", -9.84, 4.5, 3.43], ["Si", -6.32, 6.21, 2.56], ["Si", -7.21, 4.53, 5.63], ["Si", -9.1, 6.15, 0.43], ["Si", -9.73, 4.4, 9.59], ["Si", -16.98, -1.04, 2.53], ["Si", -17.92, -2.66, 5.5], ["Si", -9.09, 6.11, 6.51], ["Si", -9.82, 7.82, 3.42], ["Si", -6.41, 9.69, 2.57], ["Si", -7.22, 7.98, 5.5], ["Si", -9.12, 9.69, 0.72], ["Si", -10.81, 9.66, 5.14], ["Si", -10.02, 7.98, 9.67], ["Si", -17.11, 2.6, 2.58], ["Si", -17.77, 0.86, 5.63], ["Si", -8.88, 9.76, 6.59], ["Si", -16.11, 0.84, 1.2], ["Si", -8.23, 7.83, 7.96], ["Si", -4.38, -2.59, 3.42], ["Si", -17.01, 6.15, -3.56], ["Si", -17.98, 4.4, -0.64], ["Si", -3.64, -0.83, 0.47], ["Si", -2.74, -0.62, 4.05], ["Si", -4.28, -2.67, 9.45], ["Si", -17.09, 6.33, 2.6], ["Si", -17.93, 4.37, 5.51], ["Si", -3.81, -0.83, 6.74], ["Si", -16.07, 4.44, 0.86], ["Si", -4.59, 1.0, 3.42], ["Si", -11.5, -4.43, -3.6], ["Si", -12.44, -6.22, -0.41], ["Si", -3.65, 2.64, 0.45], ["Si", -5.51, 2.73, 4.9], ["Si", -13.3, -4.43, -1.86], ["Si", -15.18, -6.22, 3.45], ["Si", -11.65, -4.42, 2.55], ["Si", -12.4, -6.18, 5.39], ["Si", -14.23, -4.36, 0.52], ["Si", -4.47, 4.53, 3.52], ["Si", -11.77, -0.9, -3.47], ["Si", -12.38, -2.58, -0.46], ["Si", -3.59, 6.12, 0.57], ["Si", -15.26, -2.86, 3.41], ["Si", -11.54, -0.9, 2.4], ["Si", -12.41, -2.8, 5.61], ["Si", -14.4, -1.03, 0.39], ["Si", -13.48, -1.09, 3.95], ["Si", -15.18, 0.9, -2.54], ["Si", -11.71, 2.59, -3.53], ["Si", -12.56, 0.85, -0.49], ["Si", -14.42, 2.64, -5.61], ["Si", -15.17, 4.35, -2.54], ["Si", -11.79, 6.17, -3.52], ["Si", -12.53, 4.43, -0.53], ["Si", -19.77, 2.6, 6.53], ["Si", -9.78, -6.22, -2.54], ["Si", -11.63, 9.6, -3.47], ["Si", -12.52, 8.02, -0.56], ["Si", -14.47, -8.06, 6.44], ["Ir", -11.0, -6.19, 7.33], ["Ir", -10.79, -0.75, -1.18], ["Ir", -8.09, -1.03, -1.91], ["Ir", -10.69, -2.61, 7.2], ["Ir", -10.82, 2.53, -1.23], ["Ir", -13.41, -2.66, 7.83], ["Ir", -8.12, 2.86, -1.91], ["Ir", -10.88, 0.99, 1.24], ["Ir", -16.16, 2.68, 4.78], ["Ir", -13.65, 0.72, 1.82], ["Ir", -13.44, 2.66, 4.22], ["Ir", -11.02, 0.92, 7.31], ["Ir", -10.83, 6.24, -1.21], ["Ir", -8.11, 5.99, -1.9], ["Ir", -10.9, 4.46, 1.2], ["Ir", -16.16, 6.23, 4.84], ["Ir", -13.76, 4.47, 1.77], ["Ir", -13.47, 6.23, 4.27], ["Ir", -10.7, 4.34, 7.25], ["Ir", -10.47, 9.62, -1.25], ["Ir", -13.4, 4.51, 7.93], ["Ir", -10.77, 7.93, 1.2], ["Ir", -10.62, -4.4, 4.81], ["Ir", -13.44, 7.97, 1.8], ["Ir", -7.72, -4.43, 4.29], ["Ir", -10.73, 8.11, 7.27], ["Ir", -5.41, -0.68, -1.17], ["Ir", -8.11, -4.56, 10.13], ["Ir", -5.32, -2.62, 1.2], ["Ir", -11.03, -0.93, 4.79], ["Ir", -8.02, -2.57, 1.83], ["Ir", -8.15, -0.82, 4.18], ["Ir", -5.23, -2.72, 7.11], ["Ir", -5.43, 2.57, -1.17], ["Ir", -7.95, -2.51, 7.82], ["Ir", -8.07, -0.84, 10.26], ["Ir", -5.42, 0.91, 1.23], ["Ir", -10.67, 2.78, 4.84], ["Ir", -8.15, 0.87, 1.75], ["Ir", -7.91, 2.71, 4.27], ["Ir", -5.39, 1.11, 7.04], ["Ir", -5.38, 6.18, -1.11], ["Ir", -8.16, 0.81, 7.83], ["Ir", -8.1, 2.56, 10.31], ["Ir", -5.32, 4.41, 1.3], ["Ir", -10.79, 6.21, 4.86], ["Ir", -8.11, 4.48, 1.8], ["Ir", -8.1, 6.19, 4.23], ["Ir", -16.07, -2.87, 1.07], ["Ir", -10.95, 6.14, 10.83], ["Ir", -8.0, 4.46, 7.92], ["Ir", -18.79, -0.72, 4.15], ["Ir", -5.37, 8.0, 1.25], ["Ir", -8.07, 7.88, 1.8], ["Ir", -8.37, 9.73, 4.19], ["Ir", -10.79, 9.86, 10.85], ["Ir", -18.86, 2.46, 4.16], ["Ir", -5.34, 11.41, 1.21], ["Ir", -5.2, -0.86, 4.81], ["Ir", -8.03, 11.54, 1.78], ["Ir", -16.14, -8.03, 4.73], ["Ir", -18.52, 4.44, 1.76], ["Ir", -13.45, -7.98, 4.22], ["Ir", -10.77, -6.24, -4.84], ["Ir", -2.7, 0.91, 1.88], ["Ir", -10.72, -6.2, 1.2], ["Ir", -16.15, -4.53, 4.78], ["Ir", -13.43, -6.17, 1.81], ["Ir", -13.4, -4.4, 4.21], ["Ir", -10.49, -2.58, -4.79], ["Ir", -5.44, 6.32, 4.94], ["Ir", -13.33, -2.87, -4.07], ["Ir", -13.5, -0.95, -1.82], ["Ir", -10.7, -2.73, 1.18], ["Ir", -15.88, -0.96, 4.75], ["Ir", -13.39, -2.5, 1.9], ["Ir", -16.15, -2.78, 7.17], ["Ir", -16.24, 2.62, -1.04], ["Ir", -13.44, 0.9, -4.25], ["Ir", -13.51, 2.65, -1.8], ["Ir", -15.84, 0.97, 7.22], ["Ir", -16.28, 6.08, -1.19], ["Ir", -13.34, 4.34, -4.22], ["Ir", -13.53, 6.19, -1.85], ["Ir", -16.13, 4.35, 7.18], ["Ir", -10.82, -4.49, -1.24], ["Ir", -13.45, 8.0, -4.24], ["Ir", -8.0, -4.22, -1.86]]}, "notes_on_the_results": {"doubts": ["In our other runs, in r²SCAN and PBEsol, this crystal distorted throughout a point defect's cell, so part of the value may come from the host's own distortion.", "A cell changed its shape by 8%, which a film's surroundings might not allow. So it may no longer have the named structure."]}, "run_times": ["relaxations with the learned potential PET-MAD, and not DFT, 4 runs (200 atoms): 33 to 126 s each on 4 vCPUs (AMD EPYC, Intel Xeon).", "PBEsol relaxation, in VASP, 6 runs (200 atoms): 1,719 to 4,654 s each on 32 vCPUs (AMD EPYC).", "r²SCAN single point with optical matrix elements, in VASP, 6 runs (200 atoms): 1,287 to 3,262 s each on 32 vCPUs (AMD EPYC, Intel Xeon).", "PBEsol single point with optical matrix elements, in VASP, 6 runs (200 atoms): 1,098 to 1,728 s each on 32 vCPUs (AMD EPYC, Intel Xeon).", "LDA single point with optical matrix elements, in VASP, 6 runs (200 atoms): 1,239 to 2,664 s each on 32 vCPUs (AMD EPYC, Intel Xeon)."]}